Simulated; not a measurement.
{"material": "amorphous C₇₆Si₁₄O₁₀ at 2.637 g/cm³", "family": "covalent amorphous films", "design": {"base": "C", "second": "O", "second_percent": 10, "third": "Si", "third_percent": 14, "fourth": null, "fourth_percent": 0, "packing": 87}, "nominal_atomic_percent": {"C": 76.0, "O": 10.0, "Si": 14.0}, "method": "Learned potentials (NEPs) cooled 6 melts of about 100 atoms (starting temperature 4600 to 5200 K) at 40 to 700 K/ps, at the design's density. Of several coolings of each, the amorphous one of lowest energy was annealed by the learned potential PET-MAD. The amorphous ones were 4 from NEP89. r²SCAN+rVV10 then relaxed each glass's atoms at 0 K. Springs hindered gas molecules from forming while it was hot, and O from bonding to C or H. The density is an input. So fast a quench leaves far more dangling bonds than a real film has, and the composition may really crystallise or unmix. VASP then calculated the cells in r²SCAN+rVV10 at one k-point, without spin. A cell counts as relaxed if no force is over 0.15 eV/Å. A learned potential proposes how the ions follow a strain or a field, and directions in which it slides are pinned. That can leave one cell's modulus a fifth too high. The moduli are Voigt's averages, an upper bound. Neighbours are counted within 0.4 Å of the sum of their covalent radii but not across four-membered rings, and their means are over the atoms other than hydrogen. The mean bond length averages each kind of bond's median, and leaves out bonds to hydrogen. The formation energy is from the elements' crystals and molecules, whose runs had their own cutoff and k-meshes, with no correction. The electrons' responses are plain r²SCAN's. The spectrum is of independent electrons on a finer mesh, with the empty bands raised by HSE06's shift. The index is at 633 nm, from ε∞ in a finite field, with that spectrum's dispersion. A defect's absorption can pull a cell's index below √ε∞.", "check_against_measurements": {"summary": "Against measurements on deposited films, at their measured densities, this method's mean error, and its root-mean-square error in a change, were: Young's modulus 15% high and 31% (9 cases, and 4 with no value); index 31% high and 76% (10 cases, and 7 with no value); dielectric constant κ 4% low and 23% (13 cases, and 1 with no value). Over amorphous materials of all sorts, they were 1% high and 2% for 50 bond lengths, and 1% high and 13% for 53 coordination numbers. The index did no better than predicting no change. No formation energy or thermal conductivity was compared.", "properties": {"Young's modulus": {"bar": "missed, with an error in a change of 31%, against a bar of 22% and 143% for predicting no change", "least_change_taken_as_resolved": "37%"}, "dielectric constant κ": {"bar": "missed, with an error in a change of 23%, against a bar of 15% and 40% for predicting no change", "least_change_taken_as_resolved": "27%"}, "mean bond length": {"bar": "missed, with an error in a change of 2.7% among films, against a bar of 2% and 22% for predicting no change", "least_change_taken_as_resolved": "4%"}, "mean coordination number": {"bar": "missed, with an error in a change of 13% (15% among films), against a bar of 10% and 69% for predicting no change", "least_change_taken_as_resolved": "17%"}}, "failed": {"refractive index": "an error in a change of 76%, against a bar of 3.5% and 18% for predicting no change"}}, "density_g_per_cm3": {"mean": 2.637, "standard_error": 0.0, "cells": 4}, "youngs_modulus_gpa": {"mean": 281.18, "standard_error": 6.931, "cells": 4}, "mean_coordination": {"mean": 3.215, "standard_error": 0.021, "cells": 4}, "mean_bond_length_angstrom": {"mean": 1.57, "standard_error": 0.006, "cells": 4}, "formation_energy_ev_per_atom": {"mean": 0.019, "standard_error": 0.018, "cells": 4}, "pressure_gpa": {"mean": 2.473, "standard_error": 0.247, "cells": 4}, "reuss_lower_bound_on_youngs_modulus_gpa": 243.405, "neighbours": {"C": {"C": {"number": 2.836, "median_distance_angstrom": 1.446}, "Si": {"number": 0.391, "median_distance_angstrom": 1.892}}, "O": {"Si": {"number": 2.0, "median_distance_angstrom": 1.632}}, "Si": {"C": {"number": 2.125, "median_distance_angstrom": 1.892}, "O": {"number": 1.429, "median_distance_angstrom": 1.632}, "Si": {"number": 0.464, "median_distance_angstrom": 2.33}}}, "notes_on_the_results": {"remarks": ["2 of the 6 melts ended with crystallites or stacked layers, and are left out.", "Cell 1 gave no response to a field. Its ε∞ was very uneven or far too large, as a level in the gap can make it, and is left out.", "Cell 4 gave no response to a field. The electrons didn't reach self-consistency.", "HSE06's highest filled and lowest empty levels at Γ, which may be a defect's, lie 0.31, 0.36 eV apart in the cells. It puts the six levels on each side of the gap 0.51 eV further apart, on average, than r²SCAN does."]}, "run_times": ["melt and quenches on learned NEPs in LAMMPS, and an anneal on PET-MAD-S 1.6, 6 runs (100 atoms): 3,284 to 6,308 s each on 4 vCPUs (AMD EPYC, Intel Xeon).", "r²SCAN+rVV10 relaxation in VASP, 4 runs (100 atoms): 385 to 1,472 s each on 16 vCPUs (AMD EPYC).", "r²SCAN response to a field in VASP (100 atoms): 1,988 s on 16 vCPUs (AMD EPYC).", "r²SCAN+rVV10 force constants in VASP (100 atoms): 603 s on 16 vCPUs (AMD EPYC).", "r²SCAN+rVV10 elastic constants in VASP, 4 runs (100 atoms): 622 to 748 s each on 16 vCPUs (AMD EPYC, Intel Xeon).", "HSE06 levels in VASP, 2 runs (100 atoms): 70 to 73 s each on 16 vCPUs (AMD EPYC).", "r²SCAN optical spectrum in VASP, 2 runs (100 atoms): 180 to 220 s each on 16 vCPUs (AMD EPYC, Intel Xeon).", "r²SCAN response to a field in VASP, with no result: 2,614 s on 16 vCPUs (Intel Xeon)."]}